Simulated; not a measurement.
{"formula": "C6H12N2O3", "space_group": "P-1", "property": "band gap", "method": {"name": "HSE06, without phonons or spin–orbit coupling, but for the values that name the coupling", "program": "dft", "known_error": "In our tests on crystals of molecules or rare-gas atoms, HSE06's gap was 2 to 4.6 eV narrower than our G₀W₀'s and 3.8 narrower than one measured band gap, though 0.3 above one edge of absorption."}, "notes": ["HSE06's band edges were sought on its k-mesh, at points where the ground state's bands lie at or near their edges, and where its own levels pointed to a narrower gap. So a place that symmetry doesn't fix is usually taken from those bands, and is only rough.", "Coordinates of k are in the reciprocal axes of the conventional cell."], "structure": {"cell": {"a": 6.855, "b": 7.277, "c": 8.873, "alpha": 98.18, "beta": 104, "gamma": 116.31}, "sites": [["C", "2i", 0.0436, 0.3199, 0.1518], ["C", "2i", 0.1487, 0.3376, 0.0163], ["C", "2i", 0.1658, 0.2344, 0.268], ["C", "2i", 0.2915, 0.2288, 0.0437], ["C", "2i", 0.3324, 0.7383, 0.6313], ["C", "2i", 0.4321, 0.0854, 0.249], ["H", "2i", 0.0205, 0.2617, 0.8941], ["H", "2i", 0.0363, 0.6898, 0.4749], ["H", "2i", 0.0439, 0.0972, 0.2969], ["H", "2i", 0.0733, 0.474, 0.2162], ["H", "2i", 0.1428, 0.7902, 0.8967], ["H", "2i", 0.2566, 0.9633, 0.5655], ["H", "2i", 0.2645, 0.5026, 0.0217], ["H", "2i", 0.2889, 0.3577, 0.3814], ["H", "2i", 0.3673, 0.365, 0.6485], ["H", "2i", 0.3457, 0.9683, 0.3091], ["H", "2i", 0.396, 0.2423, 0.7726], ["H", "2i", 0.4633, 0.0039, 0.1517], ["O", "2i", 0.2665, 0.5472, 0.6226], ["O", "2i", 0.4001, 0.2503, 0.6637], ["O", "2i", 0.3983, 0.1978, 0.9579], ["N", "2i", 0.2035, 0.8034, 0.5424], ["N", "2i", 0.2884, 0.1686, 0.1797]], "relaxed_in": "r²SCAN+rVV10", "starting_structure": "a measured one from the Crystallography Open Database"}, "values": {"band_gap_eV": 6.12, "gap_type": "indirect", "valence_top_at": "Γ", "conduction_bottom_at": "zone-boundary point k = (0.5, 0, 0)", "least_direct_gap_eV": 6.19, "least_direct_gap_at": "near k = (0.02, −0.42, 0.22)", "band_gap_with_spin_orbit_eV": 6.12}, "ground_state": {"method": "r²SCAN+rVV10", "program": "dft", "energy_above_hull_meV_per_atom": 101, "band_gap_eV": 5.0, "magnetic_order": "none"}, "notes_on_the_results": {"notes": ["Spin–orbit coupling doesn't change the gap in r²SCAN on this structure, and so is taken not to change HSE06's.", "The remaining notes are on the crystal's structure and ground state.", "Its volume ends 6% smaller than in the measured structure from which it began. The calculation leaves out thermal and zero-point expansion."]}, "run_times": {"this_property": ["HSE06 single point with band energies (46 atoms, 18 k-points, bands at 7 k-points): 14 s on 16 vCPUs (AMD EPYC).", "r²SCAN single point, 2 runs (46 atoms): 7 s (36 k-points) and 20 s (120 k-points) on 16 vCPUs (Intel Xeon).", "r²SCAN single point with band energies, 3 runs (46 atoms, 36 k-points): from 7 s (bands at 60 k-points) to 21 s (bands at 125 k-points) on 16 vCPUs, summing to 37 s.", "r²SCAN+SOC single point with band energies (46 atoms, 36 k-points, with a search for the band edges over many further k-points): 26 s on 16 vCPUs (Intel Xeon).", "Together these used 28 vCPU-minutes.", "Of these, the runs added for a study of the band edges with spin–orbit coupling (methods run: r²SCAN, r²SCAN+SOC) used 24 vCPU-minutes.", "A calculation may also rest on runs that weren't added for it."]}}